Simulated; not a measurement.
{"formula": "La2AgIrO6", "space_group": "R-3", "property": "Bader charges", "method": {"name": "r²SCAN, with Bader's analysis of the density", "program": "our DFT code", "known_error": "In our tests on over 100 crystals, our DFT code's and VASP's mean charges of an element differed by 0.01 e in the median, and by about 0.3 e at most, in perchlorates, where our DFT code's match a calculation with all the electrons."}, "notes": ["A Bader charge is not an oxidation state: in a salt it's usually smaller, and in an alloy it also counts how the atoms share the space.", "Our own script averages the atoms' charges, and gives any maximum of the density on a bond between two like atoms of a non-metal or metalloid to those atoms.", "The values leave out spin–orbit coupling.", "The remaining notes are on the crystal's structure and ground state.", "The ground state's two gaps alone don't show whether spin–orbit coupling has inverted the bands.", "With spin–orbit coupling a gap in r²SCAN is usually too narrow, unless the bands are inverted, so it needn't be nearer the real one than the gap without.", "The magnetic orders were compared without spin–orbit coupling, which is strong on Ir, and can change which is lowest.", "r²SCAN can choose the wrong magnetic order, or give one to a crystal that really has none."], "caution": "The crystal's structure or ground state is in some doubt; see the notes after the results.", "values": {"mean_charges_e": {"Ag": 0.73, "La": 2.16, "Ir": 1.94, "O": -1.17}, "mean_basin_volumes_Å3": {"Ag": 16.0, "La": 18.6, "Ir": 11.1, "O": 12.3}}, "structure": {"cell": {"a": 6.017, "c": 13.226}, "sites": [["Ag", "3a", 0, 0, 0], ["La", "6c", 0, 0, 0.2594], ["Ir", "3b", 0, 0, 0.5], ["O", "18f", 0.0348, 0.288, 0.5832]], "relaxed_in": "r²SCAN", "starting_structure": "a calculated one from the Alexandria database"}, "ground_state": {"method": "r²SCAN", "program": "our DFT code", "energy_above_hull_meV_per_atom": 62, "magnetic_order": "antiferromagnetic"}, "notes_on_the_results": {"notes": ["The remaining notes are on the crystal's structure and ground state.", "Without a U, the gap in r²SCAN of a compound with moments on an open d shell can be several times too narrow."]}, "run_times": {"this_property": ["Our DFT code, r²SCAN single point with Bader charges (20 atoms, 200 k-points, spin-polarised): 91 s on 16 vCPUs (AMD EPYC)."]}}